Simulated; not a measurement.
{"formula": "LaRh4Ge6", "space_group": "I-42m", "property": "electric field gradients and quadrupole couplings", "method": {"name": "r²SCAN", "program": "dft", "known_error": "In our tests on 74 crystals, 83 quadrupole couplings of various elements lay typically 10% from the measured ones, and within 25% four times in five, though small ones can be far off."}, "notes": ["The gradients are for atoms at rest. Vzz is the tensor's principal value of largest size. A coupling is the size of eQVzz/h, for the isotope's tabulated quadrupole moment Q (Stone, IAEA, INDC(NDS)-0833, 2021). A site's number counts its element's sites in the structure's order."], "caution": "Some of these results are doubtful; see the notes after them.", "structure": {"cell": {"a": 6.638, "c": 8.938}, "sites": [["La", "2a", 0, 0, 0], ["Rh", "8i", 0.1768, 0.1768, 0.4071], ["Ge", "4c", 0, 0.5, 0], ["Ge", "8i", 0.1767, 0.1767, 0.6899]], "relaxed_in": "r²SCAN", "starting_structure": "a calculated one from the Open Quantum Materials Database"}, "values": {"sites": {"La": {"Vzz_1e21_V_per_m2": 16.5, "asymmetry": 0.0, "Vzz_axis": "along c", "isotope": "139La", "quadrupole_coupling_size_MHz": 82.1, "highest_NQR_line_MHz": 17.6}, "Rh": {"Vzz_1e21_V_per_m2": -4.0, "asymmetry": 0.73}, "Ge1": {"Vzz_1e21_V_per_m2": 17.8, "asymmetry": 0.5, "isotope": "73Ge", "quadrupole_coupling_size_MHz": 84.4, "highest_NQR_line_MHz": 13.8}, "Ge2": {"Vzz_1e21_V_per_m2": -15.3, "asymmetry": 0.27, "isotope": "73Ge", "quadrupole_coupling_size_MHz": 72.6, "highest_NQR_line_MHz": 12.0}}}, "ground_state": {"method": "r²SCAN", "program": "dft", "energy_above_hull_meV_per_atom": 44, "magnetic_order": "none"}, "notes_on_the_results": {"notes": ["At Rh, Ge1 and Ge2, a coarser mesh of k-points may change the gradient by up to a quarter, or by 0.04 × 10²¹ V/m² where it is small."]}, "run_times": {"this_property": ["r²SCAN single point with electric field gradients (11 atoms, 10×10×10 k-mesh): 24 s on 16 vCPUs (AMD EPYC).", "r²SCAN single point with electric field gradients (11 atoms, 432 k-points): 21 s on 4 vCPUs (AMD EPYC).", "Together these used 7.8 vCPU-minutes."]}}